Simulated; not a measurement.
{"formula": "C16H24Br2O8", "space_group": "P-1", "property": "band gap under pressure", "method": {"name": "r²SCAN+rVV10, from cells of slightly less and more volume with the shape and atoms relaxed, at 0 K", "program": "dft", "known_error": "In our tests of r²SCAN on nine mostly stiff crystals without moments, the gap's dE/d ln V was on average 1.0 eV from the measured one and its dE/dP 7 meV per GPa, though a soft crystal's error per GPa can be many times that."}, "notes": ["Its molecules, chains or layers are only weakly bound to one another, so the modulus, and any slope per GPa, is rough.", "The remaining notes are on the crystal's structure and ground state.", "In a crystal of molecules, the gap in r²SCAN+rVV10 was typically 35 to 45% narrower than by G₀W₀ in our tests."], "values": {"gap_slope_with_pressure_meV_per_GPa": -134, "gap_slope_with_log_volume_eV": 1.84, "least_direct_gap_slope_with_log_volume_eV": 1.81, "hydrostatic_bulk_modulus_GPa": 13.8}, "structure": {"cell": {"a": 7.581, "b": 7.99, "c": 8.943, "alpha": 115.59, "beta": 97.42, "gamma": 98.96}, "sites": [["C", "2i", 0.073, 0.0355, 0.1638], ["C", "2i", 0.099, 0.0851, 0.9215], ["C", "2i", 0.1765, 0.1222, 0.0868], ["C", "2i", 0.1649, 0.5933, 0.3673], ["C", "2i", 0.2071, 0.1863, 0.8436], ["C", "2i", 0.2783, 0.6877, 0.9614], ["C", "2i", 0.2992, 0.4903, 0.8514], ["C", "2i", 0.3642, 0.6858, 0.4539], ["H", "2i", 0.0819, 0.6979, 0.4116], ["H", "2i", 0.1148, 0.4756, 0.3943], ["H", "2i", 0.1341, 0.691, 0.9444], ["H", "2i", 0.1473, 0.5376, 0.2299], ["H", "2i", 0.2426, 0.4409, 0.7169], ["H", "2i", 0.3337, 0.7332, 0.0955], ["H", "2i", 0.3517, 0.788, 0.9255], ["H", "2i", 0.3482, 0.8849, 0.6762], ["H", "2i", 0.4201, 0.2209, 0.2472], ["H", "2i", 0.4177, 0.7966, 0.4193], ["H", "2i", 0.4406, 0.477, 0.8664], ["H", "2i", 0.4473, 0.5806, 0.4166], ["O", "2i", 0.1939, 0.3653, 0.9057], ["O", "2i", 0.2968, 0.1149, 0.7392], ["O", "2i", 0.3431, 0.2398, 0.1584], ["O", "2i", 0.3906, 0.7667, 0.6354], ["Br", "2i", 0.1732, 0.0774, 0.3852]], "relaxed_in": "r²SCAN+rVV10", "starting_structure": "a measured one from the Crystallography Open Database"}, "ground_state": {"method": "r²SCAN+rVV10", "program": "dft", "energy_above_hull_meV_per_atom": 201, "band_gap_eV": 3.32, "magnetic_order": "none"}, "notes_on_the_results": {"notes": ["With 2% less and more volume (steps of 0.02 in ln V), and the shape and atoms relaxed, the pressure changes by +0.30 and −0.25 GPa, which is a bulk modulus of 13.8 GPa. Each 1% of volume changes a by 0.49%, b by 0.41% and c by 0.26%, and the angles too.", "The r²SCAN+rVV10 gap changes by −37 meV when squeezed and by +37 meV when stretched, so dE/d ln V is 1.84 eV and dE/dP is −133.7 meV per GPa.", "The least direct gap changes by −36 meV when squeezed and by +36 meV when stretched, so its dE/d ln V is 1.81 eV and its dE/dP is −131.1 meV per GPa.", "The remaining notes are on the crystal's structure and ground state.", "Its volume ends 6% smaller than in the measured structure from which it began. The calculation leaves out thermal and zero-point expansion."]}, "run_times": {"this_property": ["r²SCAN+rVV10 relaxation in a fixed cell, 11 runs (50 atoms, 96 k-points): from 13 s (1 step) to 3.4 min (9 steps) on 16 vCPUs, summing to 17 min.", "r²SCAN+rVV10 single point with band energies, 3 runs (50 atoms, 3×3×3 k-mesh, bands at 54 k-points): 8 to 22 s each on 16 vCPUs, summing to 38 s.", "Together these used 4.8 vCPU-hours."]}}